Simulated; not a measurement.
{"property": "formation energy and charge levels of a defect in a 2D semiconductor or insulator", "host": "monolayer PdS₂ (pentagonal)", "formula": "PdS2", "defect": "Si on a site of S", "symbol": "Si_S", "series": ["Atoms on a site of S, in monolayer PdS₂, with what is put in changing", "Monolayers with Si on the site of an anion, with the host changing"], "method": "Plane-wave PAW DFT in our DFT code, on a free-standing monolayer that repeats only in its plane, with no symmetry and no vibrations. r²SCAN+rVV10 made 63 rough relaxations in a cell of 48 sites at one k-point, from different sites, remade bonds, random moves and net spins, and from the lowest neutral shapes among 120 relaxations in a learned potential. The search had no starts from the learned potential PET-MAD. In 3,051 other cases its starts gave a neutral form over 0.1 eV (4% of a typical gap) below the other first starts' in 1.0%, and such a form of another defect in 2.4%. That test covered only neutral states. r²SCAN+rVV10 relaxed the lowest few at each charge in the main cell of 72 sites at Γ, and HSE06, which has no dispersion here, relaxed the lowest few of those, and each charge's shape at the next. r²SCAN+rVV10 also tried HSE06's lowest. rev-vdW-DF2 relaxed only r²SCAN+rVV10's lowest, or failing that HSE06's. Each of these three functionals has its own lattice, which is held. Forces were brought under 0.025 eV/Å. The charges from −2 to +2 were tried. The screened hybrid is a single point on HSE06's structure. It is r²SCAN with a share of exact exchange that follows the sheet's calculated screening, from 7% at short range to 100% at long range. Spin–orbit coupling is only in the values that name it, which are single points with any moment along the normal. Each listed charge's lowest state in the main cell was tested by our DFT code's search for lower electronic states. A charged cell is corrected to a lone defect by our own form of the dielectric-slab correction (after Komsa and others, Phys. Rev. X 4, 031044), with r²SCAN+rVV10's static polarisabilities and the far atoms' potentials.", "lab_check_and_known_error": "This kind missed its lab check for levels, sites and ionisation energies, and passed it for the type of doping. The levels were measured by tunnelling in Mo and W dichalcogenides on substrates, while these sheets are free, and are themselves uncertain by 0.1 to 0.35 eV. With spin–orbit shifts added, HSE06's one-electron levels missed 21 measured depths by 0.30 eV on average (14% of the gap, against a mark of 10%), mostly by being shallower, and ordered 87% of clearly different pairs rightly. Its charge transition levels missed 12 by 0.29 eV (15%), the screened hybrid's by 0.27 (14%), and both ordered only 55% rightly. HSE06 had the measured type of doping in 24 of 26 cases, and the site, shape or spin in 10 of 14, some of them measured on thicker crystals, and two hosts' ionisation energies missed by 3% on average. Before doubtful measurements were set aside those were 25 of 29, 10 of 15 and, for three hosts, 6%. No formation energy was checked against a measurement. In r²SCAN+rVV10, and mostly in Mo and W dichalcogenides, a cell about twice as large moved formation energies and levels by 0.02 eV on average (under 1% of the mean energy or gap), though a shallow carrier's can move by 0.2. In that functional VASP repeated 49 formation energies to 0.02 eV on average (0.7% of their mean size), and 99 levels to under 0.01 eV (0.3% of the gap). In 59 cases from across this kind, a search with three times the starts found an HSE06 state that was over 0.1 eV lower (4% of a typical gap) at 10 of 195 charges, by up to 0.85 eV, though at none in a Mo or W dichalcogenide.", "definitions": "A defect counts as named while its guests stay near their sites and no other atom leaves its own by most of a bond. Other defects of the same atoms, such as swaps, weren't searched in full. Charge transition levels are thermodynamic, between the lowest shapes and spins found at each charge, and include the weakly screened energy of charging a sheet in vacuum. Of the band gaps, only the screened hybrid's and G₀W₀'s have that energy too, so a level just beyond another method's edge (a negative depth) can be inside a free sheet's gap. The screened hybrid's depths can be a few tenths of an eV too large, as its gap is mostly wider than G₀W₀'s and lacks spin–orbit coupling. A substrate or a dielectric would narrow the gap, and make donors and acceptors shallower. A carrier spreads over the cell if its mean weight on the outer half of the atoms is over 60% of that on all. A charge that is only such a carrier isn't counted, and a method that doesn't hold a charge has no value for its levels. A defect that is positive at mid-gap acts as a donor, and one that is negative as an acceptor, while a neutral one may still be a deep trap. There two charges are given where a level lies within 0.1 eV, and a neutral defect's spread carrier counts as given up. The screening length is 2π times the in-plane polarisability. One-electron levels are Kohn–Sham eigenvalues above that method's valence band, aligned by the far atoms with no charge correction. They're among the ten bands on either side of the last filled one, less those that spread over the cell. Without spin or spin–orbit coupling each holds two electrons. HSE06's solid reservoirs have r²SCAN+rVV10's cells, which are scaled to its own minimum unless they hold layers, chains or molecules. In a limit that is rich in one of the host's elements, the monolayer sets the other's, and no further compound is considered. A method in which the monolayer is unstable against its elements has no such limits. Heights count from the bent sheet, and nearest atoms are in Å from the defect's middle, with z along the normal. Moments are Hirshfeld's. A small v is a vacancy.", "notes": ["HSE06 suits metals poorly, so its formation energies that rest on metallic Pd are less sure, though the levels don't rest on that. In HSE06, r²SCAN+rVV10 and rev-vdW-DF2 that metal has a cohesion of about 3.0, 4.4 and 4.0 eV an atom.", "At the charge +2, r²SCAN+rVV10 didn't hold a further hole at the defect.", "At the charge +1, r²SCAN+rVV10 didn't hold a further hole at the defect.", "In HSE06 the level to the charge -2 lies well inside the conduction band, and isn't listed."], "host_values": {"lattice_constants_Å": {"HSE06": [5.427, 5.524], "r²SCAN+rVV10": [5.407, 5.526], "rev-vdW-DF2": [5.435, 5.551]}, "bonds_in_HSE06_Å": {"S–S": [2.08], "Pd–S": [2.31, 2.32]}, "band_gap_eV": {"HSE06": 2.19, "screened hybrid": 2.76, "r²SCAN+rVV10": 1.44, "rev-vdW-DF2": 1.3, "r²SCAN+rVV10 with spin–orbit coupling": 1.41, "G₀W₀ from r²SCAN, on HSE06's structure": 2.49}, "valence_band_from_the_vacuum_eV": {"HSE06": -6.2, "screened hybrid": -6.53, "r²SCAN+rVV10": -5.75, "rev-vdW-DF2": -5.78, "r²SCAN+rVV10 with spin–orbit coupling": -5.75}, "static_screening_length_in_r²SCAN+rVV10_Å": 24.8, "formation_energy_eV_per_formula_unit": {"HSE06": -1.29, "r²SCAN+rVV10": -0.65, "rev-vdW-DF2": -0.58}}, "formation_energy_when_neutral_eV": {"from diamond-structure Si and α-S": {"HSE06": 0.58, "r²SCAN+rVV10": 0.62, "rev-vdW-DF2": 0.52}, "on the two limits": "They are lower bounds, since a guest's own compounds with the host's elements may form first, which can raise them by several eV.", "S-rich, with Si from diamond-structure Si": {"HSE06": 0.58, "r²SCAN+rVV10": 0.62, "rev-vdW-DF2": 0.52}, "Pd-rich, with Si from diamond-structure Si": {"HSE06": -0.06, "r²SCAN+rVV10": 0.29, "rev-vdW-DF2": 0.22}}, "charge_with_the_Fermi_level_at_mid_gap": {"HSE06": "0", "screened hybrid": "0", "r²SCAN+rVV10": "0", "rev-vdW-DF2": "0"}, "charges_stable_within_the_gap": {"HSE06": [0], "screened hybrid": [0, -1]}, "charge_transition_levels": [{"transition": "(0/-1)", "from_the_vacuum_eV": {"HSE06": -3.92, "screened hybrid": -4.01, "r²SCAN+rVV10": -4.02, "rev-vdW-DF2": -4.14, "r²SCAN+rVV10 with spin–orbit coupling": -4.01}, "above_the_valence_band_eV": {"HSE06": 2.29, "screened hybrid": 2.51, "r²SCAN+rVV10": 1.74, "rev-vdW-DF2": 1.64, "r²SCAN+rVV10 with spin–orbit coupling": 1.73}, "below_the_conduction_band_eV": {"HSE06": -0.1, "screened hybrid": 0.24, "r²SCAN+rVV10": -0.3, "rev-vdW-DF2": -0.34, "r²SCAN+rVV10 with spin–orbit coupling": -0.32}}], "agreement_of_the_methods": "HSE06, r²SCAN+rVV10 and rev-vdW-DF2 agree on the sign of the formation energy from the elements, and span 0.10 eV, or 16% of the largest. HSE06, screened hybrid, r²SCAN+rVV10 and rev-vdW-DF2 agree on its charge at mid-gap. From the vacuum, the 4 functionals' (0/-1) levels span 0.22 eV, or 10% of HSE06's gap.", "states": [{"charge": 0, "method": "HSE06", "net_spin_μB": 0, "structure": "One Si lies 0.76 Å inwards and 0.11 Å sideways from a site of S, with 1 S at 2.10 Å and 2 Pd at 2.24 Å. The sheet bends by 0.4 Å across the cell.", "Bader_charges_e": ["Si +1.67"], "one_electron_levels_in_the_gap_eV": {"HSE06": ["2.06: empty, 40% on Pd, 40% on S, 20% on Si"], "r²SCAN+rVV10 with spin–orbit coupling": ["1.33 (×2): empty"]}, "nearest_atoms": ["Si 0.00 0.00 -0.49", "S -1.37 1.43 -1.18", "Pd -0.70 -2.13 -0.46", "Pd 2.13 0.71 -0.45", "S 2.68 -1.48 -0.99", "S 1.45 -2.65 0.24", "S 1.45 2.79 0.24", "S -2.86 -1.48 -1.00", "Pd -3.40 0.68 -0.34", "Pd -0.68 3.49 -0.39"]}, {"charge": -1, "method": "HSE06", "net_spin_μB": 1, "structure": "One Si lies 0.21 Å inwards and 0.05 Å sideways from a site of S, with 1 S at 2.17 Å and 2 Pd at 2.30 Å. The sheet bends by 0.2 Å across the cell.", "largest_moments_μB": ["Si 0.44", "Pd 0.11", "Pd 0.11", "S 0.06"], "Bader_charges_e": ["Si +1.28"], "one_electron_levels_in_the_gap_eV": {"HSE06": ["0.10: up, filled, 66% on S, 32% on Pd", "0.24: up, filled, 63% on S, 29% on Pd, 8% on Si", "1.39: up, filled, 36% on Si, 33% on S, 31% on Pd", "0.02: down, filled, 63% on S, 37% on Pd", "0.12: down, filled, 66% on S, 33% on Pd", "0.27: down, filled, 60% on S, 29% on Pd, 10% on Si"], "r²SCAN+rVV10 with spin–orbit coupling": ["0.05 (×2): filled", "0.13 (×2): filled", "1.10: filled"]}, "charge_correction_eV": 0.71, "nearest_atoms": ["Si 0.00 0.00 0.25", "S -1.24 1.32 -0.94", "Pd -0.63 -2.17 -0.16", "Pd 2.16 0.66 -0.19", "S 1.52 -2.72 0.49", "S 1.49 2.76 0.42", "S 2.68 -1.52 -0.76", "S -2.74 -1.48 -0.81", "Pd -3.34 0.66 -0.17", "Pd -0.63 3.43 -0.21"]}], "lowest_neutral_shapes_of_the_search": [{"method": "r²SCAN+rVV10, roughly, in the small cell", "above_the_lowest_eV": 0.0, "net_spin_μB": 0, "structure": "One Si lies 0.76 Å inwards and 0.09 Å sideways from a site of S, with 1 S at 2.10 Å and 2 Pd at 2.24 Å. The sheet bends by 0.3 Å across the cell."}, {"method": "r²SCAN+rVV10, roughly, in the small cell", "above_the_lowest_eV": 1.28, "net_spin_μB": 0, "structure": "One S lies 0.66 Å outwards and 1.06 Å sideways from a site of S, with 1 Si at 2.09 Å and 2 Pd at 2.42 Å. From it, that site's other neighbours are 1 Pd at 3.83 Å. One Si lies 0.65 Å inwards and 1.03 Å sideways from a site of S, with 1 S at 2.09 Å and 2 Pd at 2.27 and 2.29 Å. A site of S is empty, and around it Pd–Pd is 4.32 Å, against 3.87 Å in the perfect sheet. Those two sites are 2.10 Å apart. The sheet bends by 0.7 Å across the cell."}], "run_times": ["r²SCAN+rVV10 single point in our DFT code (48 atoms): 17 s on 4 vCPUs (AMD EPYC).", "r²SCAN+rVV10 rough relaxations of the search, up to eight in turn, in our DFT code, 14 runs (48 atoms): 64 to 1,226 s each on 4 vCPUs (AMD EPYC 9755).", "relaxations with a learned potential, and not DFT (48 atoms): 3 s on one shared H100.", "r²SCAN+rVV10 single point in our DFT code, 5 runs (72 atoms): 18 to 103 s each on 16 vCPUs (AMD EPYC, AMD EPYC 9755).", "r²SCAN+rVV10 relaxation in our DFT code, 8 runs (72 atoms): 62 to 150 s each on 16 vCPUs (AMD EPYC 9755, Intel Xeon Platinum 8375C).", "HSE06 single point in our DFT code (72 atoms): 10 s on one H200.", "HSE06 relaxation in our DFT code, 3 runs (72 atoms): 11 to 21 s each on one H100.", "HSE06 search for a lower electronic state in our DFT code, 3 runs (72 atoms): 25 to 34 s each on one H100.", "r²SCAN+rVV10 search for a lower electronic state in our DFT code, 3 runs (72 atoms): 175 to 713 s each on 16 vCPUs (AMD EPYC 9755).", "screened hybrid single point in our DFT code (72 atoms): 20 s on one H100.", "screened hybrid single point with a search for a lower electronic state in our DFT code, 3 runs (72 atoms): 33 to 59 s each on one H100.", "rev-vdW-DF2 single point in our DFT code (72 atoms): 16 s on 16 vCPUs (AMD EPYC).", "rev-vdW-DF2 relaxation with a search for a lower electronic state in our DFT code, 3 runs (72 atoms): 47 to 156 s each on 16 vCPUs (AMD EPYC 9755, Intel Xeon 6975P-C).", "r²SCAN+rVV10 spin–orbit single point in our DFT code (72 atoms): 13 s on one H100.", "r²SCAN+rVV10 spin–orbit single point with a search for a lower electronic state in our DFT code, 3 runs (72 atoms): 14 to 27 s each on one H100."]}